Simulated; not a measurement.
{"title": "Cl₂ breaking the Si–O back bond of (*O)₂SiF₂, on α-cristobalite SiO₂(101) with 4.9 single silanols per nm² (after 1 HF)", "sort": "cleavage of a back bond", "process": "chemical etching, by neutral molecules or atoms in a vacuum, with no ions, light or solvent", "equation": "(*O)₂SiF₂ + Cl₂(g) → (*O)SiClF₂ + *OCl", "notation": "A star marks an atom that is bound to the rest of the solid, a dot a dangling bond, and (g) one molecule or atom in the gas.", "surface": "α-cristobalite SiO₂(101) with 4.9 single silanols per nm². On the reacting Si atom, F took the place of OH. The surface had already been through (*O)₃SiF + HF(g) → (*O)₂SiF₂ + *OH. Each earlier step gave the lowest such product that a search found, whatever its barrier.", "molecules": ["Cl₂, chlorine"], "series": [{"series": "A molecule breaks one of a surface atom's bonds (the proton's relay: none; the surface: α-cristobalite SiO₂(101) with 4.9 single silanols per nm²; the site: 1; the bond: to *O (a back bond); the atom's end groups: F₂; the atom's bonds to the solid: 2; the earlier steps: 1 × HF)", "what_changes": "the etchant", "here": "Cl₂"}, {"series": "A molecule breaks one of a surface atom's bonds (the etchant: Cl₂; the proton's relay: none; the atom's end groups: F₂; the atom's bonds to the solid: 2; the earlier steps: 1 × HF; the kind of bond: one to the solid)", "what_changes": "the surface and its site", "here": "α-cristobalite SiO₂(101) with 4.9 single silanols per nm²; site 1; (*O)₂SiF₂; bond to *O (a back bond)"}, {"series": "A molecule breaks one of a surface atom's bonds (the etchant: Cl₂; the proton's relay: none; the surface: α-cristobalite SiO₂(101) with 4.9 single silanols per nm²; the site: 1; the atom's end groups at first: F; the kind of bond: one to the solid; the earlier steps' gas: HF)", "what_changes": "the number of earlier steps on that atom", "here": "1, (*O)₂SiF₂, bond to *O (a back bond)"}], "method": {"slab": "The slab was cut from the bulk crystal, with two sheets of tetrahedra. Its lowest layers are held at the bulk's places, and their cut bonds are capped with H. Its top was annealed with the learned potential PET-MAD-S 1.6, and r²SCAN+rVV10 then chose among several forms. For this record DFT relaxed all but the 40 held atoms of the slab's 113 (Si₃₂H₁₆O₆₃F₂), in a periodic cell of 12.86 by 12.86 Å at 99° (1.63 nm²) that is 25 Å high. The cell's sides and the held atoms' places were set beforehand, with our DFT code, another plane-wave PAW code.", "dft": "Plane-wave PAW DFT in VASP 6.6.1, with a cutoff of 500 eV, the Γ point alone, Gaussian smearing of 0.01 eV and a dipole correction. Each gas is one molecule in a box, at the same cutoff. The PAW datasets are VASP's Cl_h, F_GW_new, H_GW, O_GW_new and Si, whose projectors are applied in real space on slabs. Structures were converged on r²SCAN+rVV10's own forces, to 0.03 eV/Å unless a doubt says otherwise, by our optimiser, in which a learned potential only chooses the next point. Each energy is then a single point from a fresh start, with its total moment held at a whole number. Where a closed shell on a slab had orbitals that polarise easily, or a narrow gap, a start with opposed moments was tried too, and a triplet if that won, if the gap was narrow or, in r²SCAN+rVV10, if one atom had filled and empty levels close together. A molecule with a small gap was tried at other total moments. Other methods began from r²SCAN+rVV10's moments, and on a slab kept an open shell's total. The lowest state is given, and that search can miss a lower one. The values in HSE06-D3(BJ), rev-vdW-DF2 and RPBE are such single points on r²SCAN+rVV10's structures, and not those methods' own minima or saddles. RPBE has no dispersion term, so can put a state that dispersion binds, as it does a large adsorbed molecule, far too high. Short launches in RPBE start each run, seed its spins, and print the charges of r²SCAN+rVV10's orbitals, which they then hold still. Their energies and forces, of which VASP can warn, aren't used. HSE06's exact exchange is on VASP's coarser grid (PRECFOCK = Fast), which by an estimate puts about 1% of such cases off by 0.02 to 0.05 eV, or over 10% of a small value.", "search": "Paths were searched with the potential PET-MAD (PET-MAD-S 1.6, learned from r²SCAN without spin), with D3(BJ) added. From 2 choices of reacting atoms it relaxed 169 poses with the bonds half made, tried to climb from 19 of them to saddles, and drove the bonds from 16 other starts, and found 11 paths, repeats included. 3 of the lowest paths were then tried in DFT. The record gives one that runs downhill from the gas if there is one, and otherwise the lowest, preferring those without side reactions. Each saddle has a negative curvature in DFT, and was followed down on both sides. A lower path, or another reaction altogether, may exist. Any barrier between the gas and the path's start wasn't searched for in DFT. Beside those counts, a second search from 34 new starts, with another learned potential, offered DFT no further path. Paths that begin after some other reaction were refused. That was so for 3 of the first search's tries, so another reaction may come first. The lowest product was also sought by a second search, from new starts.", "clusters": "A value “on a cluster” is the slab's in HSE06-D3(BJ), plus the named method's less HSE06-D3(BJ)'s on H4Cl2F2O2Si2, which is cut from each structure around the reacting atoms, with H on its 4 cut bonds. A gas is its own cluster. Those runs are PySCF's, all-electron and scalar-relativistic (X2C), with density fitting and no counterpoise correction. The functionals are in x2c-TZVPPall with added diffuse functions, and the VV10 and rVV10 terms are evaluated on densities that were converged without them. CCSD(T) is on restricted Hartree–Fock orbitals in x2c-TZVPPall, with a frozen core, and without the empty natural orbitals that MP2 and HSE06 hardly fill. MP2 adds those orbitals and the step to x2c-QZVPPall with diffuse functions, without extrapolating. Whatever the cluster leaves out, such as most of a molecule's binding by dispersion, stays the hybrid's. As a test of the cut, the change from r²SCAN+rVV10 to HSE06-D3(BJ) in the reaction energy differs by 0.03 eV between cluster and slab, or 2% of that value. In six steps of deposition, ωB97M-V's values on a cluster lay a mean 0.07 eV (6%) from its values on the whole slab in our DFT code, mostly binding more, and 0.19 eV (25%) for one adsorption.", "zero_point_terms": "They are harmonic, from the vibrations of 8 atoms at and around the reacting bonds, with all the others held. DFT's are from central differences of 0.03 Å, which soften the turning of an X–H, so that a free H₂'s or HF's reads up to about 200i cm⁻¹. "}, "known_errors": ["Where 17 saddles from the same search were set against experiments, mostly for small molecules on silicon and metals, r²SCAN+rVV10's energy from the gas was off by 0.38 eV on average (70% of their mean size), and too low in 16. Against seven measured activation energies of eliminations from silanes, halodisilanes and germanes in the gas, r²SCAN+rVV10 with zero-point terms was off by 0.18 eV on average (8%), and missed our mark on the changes between like reactions (0.28 eV off, or about 100% of their mean size). On those molecules ωB97M-V (7%) and CCSD(T) (5%) met our marks. The highest step of one atom's removal didn't predict the measured activation energies of eight whole etches of Si and SiO₂, and missed our mark. Three of those, all by halogens or their atoms, had a stage for which no path to a stable product was found, and the other five were off by 0.8 eV on average (about 80%). These checks, and any counts of repeated searches, are from calculations in our DFT code, another code. The quickest 26 of 28 steps that were searched afresh in both codes had the same sort of outcome, though in one a search found only a part of the path. Their r²SCAN+rVV10 barriers and other energies differed by a mean 0.018 eV (under 2%), and by at most 0.05 eV but for two reaction energies (0.13 and 0.28 eV), whose searches probably found different products. The other 2 weren't compared.", "In a random 44 steps with a whole barrier, a harder search from another seed moved that by a mean 0.04 eV (3%), and lowered no highest saddle by over 0.05 eV, but in two it found only a barrier 0.3 or 0.5 eV (5 or 48%) higher. Of eight with a partial or stray path, it lowered one by 1.05 eV (75% of those barriers' mean). Of 11 with no barrier, it gave a saddle in one. ", "Energies are electronic ones, extrapolated to no smearing, with no zero-point, thermal or entropy terms and no spin–orbit coupling. They hold for this slab and coverage, and the slab's size wasn't varied for this case.", "A surface that earlier steps prepared may not be in its lowest form. "], "doubts": ["In this step both of the molecule's halves form new bonds. A step in which one atom is taken and the rest escapes as a radical wasn't searched, and may be easier.", "Some of these results are doubtful; see the notes after them."], "reacting_bonds": {"mechanism_searched": "The reacting Si atom gains Cl, and the O atom from which it parts gains Cl.", "site_and_mechanism": "directly", "bonds_to_form": ["Si81–Cl114", "O85–Cl115"], "bonds_to_break": ["Cl114–Cl115", "Si81–O85"]}, "outcome": "One saddle was found on the path.", "values": [{"quantity": "barrier", "definition": "The energy of the saddle less that of the adsorbed complex. The path itself starts 0.11 eV above the latter, and no barrier between those two was calculated.", "eV": null, "withheld_because": ["The single point of the saddle, whose energy is the one used, lies 0.59 eV below the run that made its structure, so the two are probably in different electronic states."]}, {"quantity": "saddle's energy from the gas", "definition": "The energy of the saddle less that of the reactants apart. It's negative where the saddle lies below the gas's level.", "eV": null, "withheld_because": ["The single point of the saddle, whose energy is the one used, lies 0.59 eV below the run that made its structure, so the two are probably in different electronic states."]}, {"quantity": "reverse barrier", "definition": "The energy of the saddle less that of the path's end.", "eV": null, "withheld_because": ["The single point of the saddle, whose energy is the one used, lies 0.59 eV below the run that made its structure, so the two are probably in different electronic states."]}, {"quantity": "largest rise", "definition": "Each method's own largest rise from one state to a later one, between the reactants and the products, among the states that it calculated. In r²SCAN+rVV10 it's from the adsorbed complex to the saddle.", "eV": null, "withheld_because": ["The single point of the saddle, whose energy is the one used, lies 0.59 eV below the run that made its structure, so the two are probably in different electronic states."]}, {"quantity": "adsorption energy", "definition": "The energy of the adsorbed complex less that of the reactants apart. It's negative where the gas binds, before it reacts. Only places near the reacting sites were searched.", "eV": {"r²SCAN+rVV10": -0.38, "CCSD(T) on a cluster": -0.33, "HSE06-D3(BJ)": -0.35, "rev-vdW-DF2": -0.35, "RPBE": 0.08, "ωB97M-V on a cluster": -0.34}, "agreement": "The slab's 3 methods with dispersion agree on the sign, and span 0.03 eV, or 8% of r²SCAN+rVV10's value. RPBE, without dispersion, has the opposite sign to r²SCAN+rVV10.", "zero_point_term_to_add_eV": {"r²SCAN+rVV10": 0.02}}, {"quantity": "reaction energy", "definition": "The energy of the path's end less that of the reactants apart. It's negative where the step releases energy. The product is the minimum in which this path ends, and may not be the lowest.", "eV": {"r²SCAN+rVV10": 1.25, "CCSD(T) on a cluster": 1.39, "HSE06-D3(BJ)": 1.34, "rev-vdW-DF2": 1.27, "RPBE": 2.02, "ωB97M-V on a cluster": 1.32}, "agreement": "The slab's 3 methods with dispersion agree on the sign, and span 0.09 eV, or 7% of r²SCAN+rVV10's value. RPBE, without dispersion, has the same sign as r²SCAN+rVV10.", "zero_point_term_to_add_eV": {"r²SCAN+rVV10": 0.02}}, {"quantity": "reaction energy to the lowest product found", "definition": "The same equation's energy, to the lowest product of a separate search over sites and conformers, which a learned potential proposed and DFT relaxed. No path to that product was calculated. This case's series take this value. Its route or site: directly. In it O78 is bonded to Si54 and Cl115; Si81 is bonded to F112, F111, O85 and Cl114; Cl114 is bonded to Si81; Cl115 is bonded to O78.", "eV": {"r²SCAN+rVV10": 1.14, "HSE06-D3(BJ)": 1.22, "rev-vdW-DF2": 1.14, "RPBE": 1.74}, "agreement": "The slab's 3 methods with dispersion agree on the sign, and span 0.08 eV, or 7% of r²SCAN+rVV10's value. RPBE, without dispersion, has the same sign as r²SCAN+rVV10."}], "notes": ["No rate is given, since the barrier or the vibrations that were calculated don't support one.", "CCSD(T) on a cluster gave no energy for the saddle. A closed shell or a doublet on the cluster can't stand for the slab's spin.", "ωB97M-V on a cluster gave no energy for the saddle. A closed shell or a doublet on the cluster can't stand for the slab's spin."], "states": {"about": "All of these are r²SCAN+rVV10's, unless a key names another method. An atom's number is its place in the cell, and a bonded neighbour is any atom within about 1.3 times the sum of the covalent radii, which at a saddle can be a mere contact. Energies count from the surface before the step, with any arriving gas far away. An imaginary wavenumber is from DFT's curvature along a direction that the optimiser's model gave, so its size is roughly a lower limit. An atom's moment is that within its Voronoi cell. A slab's gap and edges are those of the whole thin slab at its k-points, surface states and underside included, so they aren't the material's own. Where a molecule has no bound empty level, its LUMO is a state of its box. The dipole is the whole cell's, and is positive where its positive end is on top. Bader's charges are from VASP's smooth valence density, in basins that critic2 found, and in tests lay up to 0.23 e from those of our DFT code (about 6% of Si's, and 10% of H's). ", "in_order": [{"state": "the surface before the step", "is": "a minimum", "lengths_Å": {"Si81–O85": 1.6}, "bonded_neighbours_Å": {"Si81": "F112 1.57, F111 1.58, O85 1.60, O78 1.60", "O85": "Si81 1.60, Si61 1.61"}, "bader_charges_e": {"Si81": 3.28, "O85": -1.62}, "gap_eV": {"r²SCAN+rVV10": 6.62, "HSE06-D3(BJ)": 7.72}, "band_edges_from_the_vacuum_eV": {"r²SCAN+rVV10": {"highest_filled": -8.2, "lowest_empty": -1.59}, "HSE06-D3(BJ)": {"highest_filled": -9.16, "lowest_empty": -1.44}}, "dipole_e_Å": -0.18, "angles_deg": {"Si81–O85–Si61": 159}}, {"state": "the arriving gas", "is": "a molecule of Cl₂", "lengths_Å": {"Cl114–Cl115": 1.99}, "bonded_neighbours_Å": {"Cl114": "Cl115 1.99", "Cl115": "Cl114 1.99"}, "bader_charges_e": {"Cl114": 0.0, "Cl115": 0.0}, "homo_lumo_gap_eV": {"r²SCAN+rVV10": 3.5, "HSE06-D3(BJ)": 4.8}}, {"state": "the adsorbed complex", "is": "a minimum off the path, the lowest that was found with the gas whole, which may lie at another site", "energy_eV": -0.38, "lengths_Å": {"Cl114–Cl115": 2.01, "Cl115–O100": 2.56, "Cl114–H103": 2.36}, "bonded_neighbours_Å": {"O100": "H104 0.97, Si76 1.63", "H103": "O99 0.97", "Cl114": "Cl115 2.01", "Cl115": "Cl114 2.01"}, "bader_charges_e": {"O100": -1.5, "H103": 0.68, "Cl114": -0.05, "Cl115": 0.04, "sum over the atoms from the gas": -0.01}, "gap_eV": {"r²SCAN+rVV10": 3.68, "HSE06-D3(BJ)": 4.98}, "dipole_e_Å": -0.12}, {"state": "the path's start", "is": "a minimum", "energy_eV": -0.28, "lengths_Å": {"Si81–Cl114": 3.76, "O85–Cl115": 3.5, "Cl114–Cl115": 2.0, "Si81–O85": 1.6}}, {"state": "the saddle", "is": "a saddle", "lengths_Å": {"Si81–Cl114": 2.16, "O85–Cl115": 2.27, "Cl114–Cl115": 2.6, "Si81–O85": 1.81}, "angles_deg": {"Cl115–Cl114–Si81": 86, "O85–Si81–Cl114": 85, "Cl114–Cl115–O85": 67, "Si81–O85–Cl115": 106}, "imaginary_wavenumber_per_cm": 347, "bonded_neighbours_Å": {"Si81": "F112 1.58, F111 1.69, O78 1.62, O85 1.81, Cl114 2.16", "O85": "Si61 1.65, Si81 1.81", "Cl114": "Si81 2.16", "Cl115": "none"}, "bader_charges_e": {"Si81": 3.23, "O85": -1.3, "Cl114": -0.42, "Cl115": 0.1, "sum over the atoms from the gas": -0.32}, "moments_muB": {"cell": 2.0, "Cl115": 1.07, "O85": 0.42, "Cl114": 0.41}, "gap_eV": {"r²SCAN+rVV10": 1.2, "HSE06-D3(BJ)": 2.42}, "dipole_e_Å": -0.09}, {"state": "the path's end", "is": "a minimum", "energy_eV": 1.25, "lengths_Å": {"Si81–Cl114": 2.01, "O85–Cl115": 1.7, "Cl114–Cl115": 3.38, "Si81–O85": 3.04}, "bonded_neighbours_Å": {"Si81": "F112 1.57, F111 1.59, O78 1.60, Cl114 2.01", "O85": "Si61 1.67, Cl115 1.70", "Cl114": "Si81 2.01", "Cl115": "O85 1.70"}, "bader_charges_e": {"Si81": 3.2, "O85": -1.06, "Cl114": -0.73, "Cl115": 0.25, "sum over the atoms from the gas": -0.48}, "gap_eV": {"r²SCAN+rVV10": 3.97, "HSE06-D3(BJ)": 5.46}, "dipole_e_Å": 0.02}]}, "structures": {"about": "Positions in Å of the reacting groups and the atoms that hold them, with the vacuum along +z. The minima and saddles are r²SCAN+rVV10's. The slab is periodic in its plane, so two bonded atoms may be printed a cell apart.", "the path's start": "Si61 7.34 14.17 11.86; O78 3.61 13.38 12.43; Si81 4.81 13.24 13.48; O85 6.26 13.55 12.88; F111 4.49 14.28 14.63; F112 4.77 11.83 14.17; Cl114 7.02 13.07 16.53; Cl115 8.59 13.73 15.48", "the saddle": "Si61 7.36 14.19 11.82; O78 4.01 13.56 12.26; Si81 4.71 13.24 13.68; O85 6.33 13.62 12.97; F111 3.23 13.11 14.49; F112 5.20 11.82 14.19; Cl114 5.17 14.80 15.10; Cl115 7.66 14.14 14.74", "the path's end": "Si61 7.58 14.05 11.77; O78 3.63 13.23 12.54; Si81 3.99 13.18 14.10; O85 6.73 13.02 12.78; F111 2.67 13.20 15.00; F112 4.69 11.83 14.46; Cl114 5.03 14.76 14.75; Cl115 7.60 12.64 14.18"}, "notes_on_the_results": {"doubts": ["The total spin changes between the path's start and the saddle. The crossing between the spin states wasn't calculated, and may lie higher or slow the step.", "The total spin changes between the saddle and the path's end. The crossing between the spin states wasn't calculated, and may lie higher or slow the step."]}, "run_times": ["search for the lowest product with the learned potential PET-MAD and D3(BJ), 3 runs (113 to 115 atoms): 423 to 518 s each on 16 vCPUs (AMD EPYC).", "relaxations with the learned potential PET-MAD and D3(BJ) (113 atoms): 510 s on 8 vCPUs (AMD EPYC).", "search for the step's paths with the learned potential PET-MAD and D3(BJ) (115 atoms): 4,768 s on 16 vCPUs (AMD EPYC).", "starts for a second search with the learned potential PET-MAD and D3(BJ) (115 atoms): 556 s on 8 vCPUs (AMD EPYC).", "searches for saddles and their ends with a learned potential, and not DFT (115 atoms): 323 s on one shared H100.", "first guesses at the step's saddles with the learned potential PET-MAD and D3(BJ) (115 atoms): 319 s on 16 vCPUs (AMD EPYC).", "relaxations with a learned potential, and not DFT (115 atoms): 69 s on one shared H100.", "checks of the proposed structures with the learned potential PET-MAD and D3(BJ) (115 atoms): 29 s on 8 vCPUs (Intel Xeon).", "single points of a molecule or a capped cluster in HSE06-D3(BJ), ωB97M-V, r²SCAN+rVV10, in a triple-zeta basis, in PySCF, 4 runs (2 to 12 atoms): 11 to 76 s each on 8 vCPUs (AMD EPYC, Intel Xeon).", "CCSD(T) of a molecule or a capped cluster in a triple-zeta basis, with MP2 in a quadruple-zeta one, in PySCF, 2 runs (2 to 10 atoms): 8 to 84 s each on 8 vCPUs (AMD EPYC, Intel Xeon).", "CCSD(T) of a molecule or a capped cluster in a triple-zeta basis, with MP2 in a quadruple-zeta one, in PySCF, 2 runs (12 atoms): 288 to 351 s each on 16 vCPUs (Intel Xeon)."]}